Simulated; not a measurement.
{"formula": "Y6Ge2TeS3", "space_group": "C2/m", "property": "orbital make-up of the electronic states", "method": {"name": "r²SCAN, with Löwdin's projections of the states", "program": "our DFT code", "known_error": "In our tests on 61 crystals, our DFT code and VASP agreed within 0.05 eV on a centre and 1 point on a share nine times in ten, but another choice of orbitals often changes a share by 10 to 60% of itself, and typically moves a centre by 0.1 eV, or by 0.3 for an early metal's d and 0.7 for a metal's p."}, "notes": ["Our DFT code projects the states on free atoms' orbitals, made orthogonal by Löwdin's method, and our own script averages over energy, so counts and shares are approximate.", "A shell's centre is the mean energy of the middle 80% of its filled states, over all its element's atoms, and its marks are the means around their 10% and 90% points. Its count includes its share of the bonds, so a formally empty shell has one too.", "Energies are from the Fermi level, and states are counted down to −17 eV. A shell may have gaps between its marks, so its centre is a mean and needn't be a level. Weight in a distant band can pull a mark far out, and the centre too.", "Densities of states are of both spins, and are converged to about 5%, except beside narrow peaks and in dips. Those at the Fermi level are averaged over about 0.1 eV, so beside a steep edge they take in its tail.", "The rest of the states lies in shells that aren't named, such as most elements' outer s, or in no orbital, as between the atoms. Most metals' empty p shells aren't projected on, so their neighbours' counts and shares take in part of that weight.", "The d shell of Y is wide enough to take in part of the neighbours' states, so its weight in the filled states and at the Fermi level can be too high.", "These states are calculated without spin–orbit coupling, which would split Te 5p."], "structure": {"cell": {"a": 17.722, "b": 4.083, "c": 8.196, "beta": 102.44}, "sites": [["Y", "4i", 0.1681, 0, 0.5817], ["Y", "4i", 0.1747, 0, 0.0975], ["Y", "4i", 0.4964, 0, 0.7236], ["Ge", "4i", 0.3335, 0, 0.6661], ["Te", "2a", 0, 0, 0], ["S", "2c", 0, 0, 0.5], ["S", "4i", 0.3362, 0, 0.1644]], "relaxed_in": "r²SCAN", "starting_structure": "a calculated one from the Alexandria database"}, "values": {"filled_shells": {"Y 4d": {"electrons_per_atom": 2.0, "centre_eV": null, "lower_mark_eV": null, "upper_mark_eV": -0.6}, "Ge 4s": {"electrons_per_atom": 1.3, "centre_eV": -8.32, "lower_mark_eV": -8.7, "upper_mark_eV": -7.2}, "Ge 4p": {"electrons_per_atom": 3.3, "centre_eV": -1.86, "lower_mark_eV": -3.2, "upper_mark_eV": -1.0}, "Te 5s": {"electrons_per_atom": 1.6, "centre_eV": -12.63, "lower_mark_eV": -12.8, "upper_mark_eV": -12.2}, "Te 5p": {"electrons_per_atom": 4.5, "centre_eV": -4.21, "lower_mark_eV": -5.6, "upper_mark_eV": -3.0}, "S 3p": {"electrons_per_atom": 4.7, "centre_eV": -4.99, "lower_mark_eV": -5.8, "upper_mark_eV": -3.9}}, "states_at_the_fermi_level_per_eV_per_atom": 0.28, "mean_states_per_eV_per_atom_in_ranges_from_the_fermi_level": {"−1.5 to 0 eV": 0.31, "−0.3 to 0 eV": 0.26, "0 to 0.3 eV": 0.27, "0 to 1.5 eV": 0.44}, "shares_at_the_fermi_level_percent": {"Y 4d": 81, "Ge 4p": 6, "S 3p": 4, "Te 5p": 2, "the rest": 6}, "states_at_the_fermi_level_per_eV_per_atom_of_its_element": {"Y 4d": 0.45, "Ge 4s": 0.002, "Ge 4p": 0.11, "Te 5s": 0.003, "Te 5p": 0.079, "S 3p": 0.046}}, "ground_state": {"method": "r²SCAN", "program": "our DFT code", "energy_above_hull_meV_per_atom": 52, "magnetic_order": "none"}, "notes_on_the_results": {"notes": ["Part of Y 4d lies far down, among the s bands, which pull its lower mark down to −9.2 eV, and can pull its centre too, which comes out at −3.30 eV, so neither is given as a value.", "Within 1.5 eV of the Fermi level the density of states, per eV and atom and averaged over about 0.1 eV, is highest (0.74) at the upper end of that range. Within 1.5 eV of the Fermi level it is lowest (0.15) at −0.70 eV."]}, "run_times": {"this_property": ["Our DFT code, r²SCAN single point with density of states (12 atoms, 405 k-points, 2,312-point k-mesh for the density of states): 95 s on 16 vCPUs (AMD EPYC)."]}}